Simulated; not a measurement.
{"formula": "Sc(HCO2)3", "space_group": "R-3c", "property": "large polarons", "method": {"name": "r²SCAN+rVV10, by Fröhlich's model and Feynman's solution of it, from the band masses, the Born charges and the vibrations at Γ, with the response to a field in r²SCAN", "program": "dft", "known_error": "In our tests on six simple semiconductors and halides, the electrons' coupling lay within 20% of the value that follows from measurements in five (listed by Devreese, arXiv:cond-mat/0004497) and was half of it in CuCl (whose measured phonon we took from memory), and holes, edges of d or f bands and compounds of Pb, Bi or Po weren't tested."}, "notes": ["Masses are in electron masses, at the polar phonons' energy from each band edge, and α is the Fröhlich coupling. The model leaves out short-range forces, which can trap a carrier whatever its α.", "Here k is in the reciprocal vectors of the cell that is given.", "The remaining notes are on the crystal's structure and ground state.", "The gap in r²SCAN+rVV10 is typically 20 to 30% too narrow, by our tests."], "caution": "Some of these results are doubtful; see the notes after them.", "values": {"electron_frohlich_coupling": 4.43, "electron_polaron_binding_meV": 316, "electron_polaron_mass_m_e": null, "hole_frohlich_coupling": 4.71, "hole_polaron_binding_meV": 356, "hole_polaron_mass_m_e": 12, "mean_longitudinal_polar_phonon_meV": 71}, "structure": {"cell": {"a": 10.343, "c": 9.05}, "sites": [["Sc", "6b", 0, 0, 0], ["H", "18e", 0.3283, 0, 0.25], ["C", "18e", 0.2223, 0, 0.25], ["O", "36f", 0.0183, 0.1759, 0.372]], "relaxed_in": "r²SCAN+rVV10", "starting_structure": "a measured one from the Crystallography Open Database"}, "ground_state": {"method": "r²SCAN+rVV10", "program": "dft", "energy_above_hull_meV_per_atom": 123, "magnetic_order": "none"}, "notes_on_the_results": {"notes": ["ε∞ is 2.72 and ε₀ is 5.69, and 1/ε∞ − 1/ε₀, as a mean over directions, is 0.188. The longitudinal polar modes that screen most lie between 35 and 207 meV. One mean stands for them only roughly.", "Electrons, at the zone-boundary point k = (0.5, 0.5, 0): the conductivity mass is 1.7, and α uses ⟨√m⟩² = 2.5. Summed over the polar modes, α is 4.43, and with a mean phonon of 67 meV the length √(ħ/2mω) is 4.8 Å. The polaron is bound by 316 meV, and its mass is 9.8. With the band's anisotropy, the coupling adds to the polaron's mass, to first order, as α = 6.86 would in a round band. By direction and band, the masses run from about 0.61 to 17 or more, so one mass stands for them only roughly. The polaron's mass counts as no value, since at so strong a coupling it rises steeply with any error in α, and the carrier may trap itself.", "Holes, at a point near k = (0.49, 0.51, 0.19): the conductivity mass is 3.2, and α uses ⟨√m⟩² = 3.0. Summed over the polar modes, α is 4.71, and with a mean phonon of 70 meV the length √(ħ/2mω) is 4.3 Å. The polaron is bound by 356 meV, and its mass is 12. By direction and band, the masses run from about 1.8 to 6.5 or more, so one mass stands for them only roughly. So heavy a carrier, with so short a length, may really be a small polaron, which this model doesn't describe.", "Each band within 0.12 eV of an edge is calculated out to 0.4 Å⁻¹ from it, and interpolated smoothly between the calculated directions. The conductivity mass is from the carriers' mean squared speed in those bands, by Boltzmann's weights. Their kT is set to two fifths of the phonons' energy, so that a parabolic band's current would be carried at that energy.", "For the coupling and the range of masses, a band is taken as a parabola in each direction, which understates α and the polaron's mass where it flattens further out. Where it doesn't reach the phonons' energy, the parabola is fitted where it comes nearest to that, and is rough. In the coupling, a split-off band counts by its Boltzmann factor at 300 K, or is left out if it's over 0.04 eV away and flat in some direction. A polaron's mass is the conductivity mass times the factor that Feynman's whole solution gives for the ellipsoid that best fits its band.", "The remaining notes are on the crystal's structure and ground state.", "Its volume ends 6% smaller than in the measured structure from which it began. The calculation leaves out thermal and zero-point expansion."]}, "run_times": {"this_property": ["r²SCAN+rVV10 finite-difference Γ-point phonons with their ground state (26 atoms, 54 k-points): 2.3 min on 16 vCPUs (Intel Xeon).", "r²SCAN DFPT permittivity and Born charges with their ground state (26 atoms, 54 k-points, further k-points of its own for the field's response): 13 s on 16 vCPUs (AMD EPYC).", "r²SCAN+rVV10 single point with band energies, 2 runs (26 atoms, 54 k-points): 18 s (bands at 204 k-points) and 20 s (bands at 105 k-points) on 16 vCPUs (Intel Xeon).", "r²SCAN+rVV10 single point with band energies (26 atoms, 54 k-points, bands at 1 k-point): 11 s on 4 vCPUs (Intel Xeon).", "r²SCAN+rVV10 single point with band energies (26 atoms, 54 k-points, bands at 204 k-points): 41 s on 4 vCPUs (Intel Xeon).", "Together these used 54 vCPU-minutes."]}}